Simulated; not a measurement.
{"formula": "K3TmF6", "space_group": "P2_1/c", "property": "band gap", "method": {"name": "HSE06, without phonons or spin–orbit coupling", "program": "our DFT code"}, "notes": ["Real 4f levels can lie within the gap, and absorb light below it.", "Coordinates of k are in the reciprocal axes of the conventional cell.", "The remaining notes are on the crystal's structure and ground state.", "Tm is calculated as trivalent, with its 4f electrons held in the core, so their moment and levels are left out. Its PAW file is pslibrary's, regenerated with an added f projector that was set by agreement with VASP.", "Tm's empty 4f level may really lie below the conduction band, and narrow the gap."], "structure": {"cell": {"a": 6.247, "b": 6.523, "c": 10.766, "beta": 124.36}, "sites": [["K", "2a", 0, 0, 0], ["K", "4e", 0.2246, 0.0552, 0.7441], ["Tm", "2d", 0.5, 0, 0.5], ["F", "4e", 0.1756, 0.1777, 0.4506], ["F", "4e", 0.2561, 0.7351, 0.4258], ["F", "4e", 0.3945, 0.0594, 0.2776]], "relaxed_in": "r²SCAN", "starting_structure": "a calculated one from the Materials Project"}, "values": {"band_gap_eV": 8.76, "gap_type": "indirect", "valence_top_at": "zone-boundary point k = (0.5, 0, 0)", "conduction_bottom_at": "Γ", "least_direct_gap_eV": 8.86, "least_direct_gap_at": "Γ"}, "ground_state": {"method": "r²SCAN", "program": "our DFT code", "energy_above_hull_meV_per_atom": 15, "band_gap_eV": 7.42, "magnetic_order_without_4f_moments": "none"}, "notes_on_the_results": {"on_the_method": {"known_error": "In our tests on 19 halides to which it gave over 6 eV, HSE06 was 2 eV narrower than the measured gap on average."}}, "run_times": {"this_property": ["Our DFT code, HSE06 single point with band energies (20 atoms, 18 k-points, bands at 7 k-points): 2.6 min on 16 vCPUs (Intel Xeon)."]}}